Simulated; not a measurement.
{"formula": "C18H14N4OS", "space_group": "P2_1", "property": "band gap", "method": {"name": "HSE06, without phonons or spin–orbit coupling, but for the values that name the coupling", "program": "dft", "known_error": ""}, "notes": ["Coordinates of k are in the reciprocal axes of the conventional cell."], "values": {"band_gap_eV": 3.44, "gap_type": "indirect, but nearly direct", "valence_top_at": "zone-boundary point k = (0, 0, 0.5)", "conduction_bottom_at": "Γ", "least_direct_gap_eV": 3.45, "least_direct_gap_at": "Γ", "band_gap_with_spin_orbit_eV": 3.44}, "structure": {"cell": {"a": 7.966, "b": 10.164, "c": 9.803, "beta": 107.33}, "sites": [["C", "2a", 0.0097, 0, 0.2757], ["C", "2a", 0.0478, 0.6996, 0.2537], ["C", "2a", 0.1194, 0.3238, 0.0819], ["C", "2a", 0.1212, 0.6029, 0.7588], ["C", "2a", 0.1212, 0.6999, 0.6576], ["C", "2a", 0.1298, 0.4217, 0.9718], ["C", "2a", 0.1478, 0.4983, 0.3982], ["C", "2a", 0.1836, 0.6077, 0.3237], ["C", "2a", 0.2497, 0.6024, 0.8938], ["C", "2a", 0.2485, 0.7966, 0.6901], ["C", "2a", 0.2819, 0.4154, 0.47], ["C", "2a", 0.2854, 0.8256, 0.1999], ["C", "2a", 0.3335, 0.9494, 0.1396], ["C", "2a", 0.3584, 0.6324, 0.3236], ["C", "2a", 0.3811, 0.6994, 0.9231], ["C", "2a", 0.3789, 0.7956, 0.8227], ["C", "2a", 0.4544, 0.4395, 0.4678], ["C", "2a", 0.4927, 0.5467, 0.3963], ["H", "2a", -0.0032, 0.3351, 0.1096], ["H", "2a", 0.0141, 0.4827, 0.4], ["H", "2a", 0.0197, 0.6975, 0.5554], ["H", "2a", 0.1237, 0.2236, 0.0428], ["H", "2a", 0.2293, 0.3397, 0.1774], ["H", "2a", 0.2555, 0.3324, 0.53], ["H", "2a", 0.2462, 0.873, 0.6129], ["H", "2a", 0.2484, 0.9706, 0.032], ["H", "2a", 0.3267, 0.0327, 0.2085], ["H", "2a", 0.3741, 0.0679, 0.6042], ["H", "2a", 0.4686, 0.9395, 0.1374], ["H", "2a", 0.4409, 0.874, 0.4763], ["H", "2a", 0.4782, 0.8724, 0.8478], ["H", "2a", 0.481, 0.6981, 0.0261], ["O", "2a", 0.1218, 0.9818, 0.3898], ["N", "2a", 0.0005, 0.9159, 0.1589], ["N", "2a", 0.1101, 0.807, 0.1937], ["N", "2a", 0.2503, 0.511, 0.9985], ["N", "2a", 0.4044, 0.7401, 0.2581], ["S", "2a", 0.1638, 0.188, 0.7568]], "relaxed_in": "r²SCAN+rVV10", "starting_structure": "a measured one from the Crystallography Open Database"}, "ground_state": {"method": "r²SCAN+rVV10", "program": "dft", "energy_above_hull_meV_per_atom": 223, "band_gap_eV": 2.65, "magnetic_order": "none"}, "notes_on_the_results": {"notes": ["Spin–orbit coupling doesn't change the gap in r²SCAN on this structure, and so is taken not to change HSE06's."]}, "run_times": {"this_property": ["HSE06 single point with band energies (76 atoms, 12 k-points, bands at 6 k-points): 58 s on 32 vCPUs (Intel Xeon).", "r²SCAN single point, 2 runs (76 atoms): 19 s (16 k-points) and 49 s (60 k-points) on 16 vCPUs (Intel Xeon).", "r²SCAN single point with band energies, 2 runs (76 atoms, 16 k-points): 17 s (bands at 25 k-points) and 2.9 min (bands at 63 k-points) on 16 vCPUs (AMD EPYC).", "r²SCAN+SOC single point with band energies (76 atoms, 16 k-points, with a search for the band edges over many further k-points): 6.5 min on 16 vCPUs (Intel Xeon).", "Together these used 3.4 vCPU-hours.", "Of these, the runs added for a study of the band edges with spin–orbit coupling (methods run: r²SCAN, r²SCAN+SOC) used 2.9 vCPU-hours.", "A calculation may also rest on runs that weren't added for it."]}}